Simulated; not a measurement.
{"material": "amorphous SiO₂/largely crystalline HfO₂ with an oxide layer of 50% Lu and 50% Mg", "family": "dipole layers between amorphous silica and largely crystalline hafnia", "design": {"dopant": "Mg", "codopant": "Lu", "share": 50}, "added_cations_1e14_per_cm2": {"Lu": 3.63, "Mg": 3.63}, "method": "Learned potentials made this structure. NEP89 quenched the two films, and PET-MAD relaxed them, and then, with every mass set to 25 u, melted the middle of the stack at 5000 K, held it at 3200 K for 4.5 ps, cooled it to 1400 K in 9 ps and then to 100 K, and relaxed it. r²SCAN at 500 eV (PAW, Γ point, dipole correction) then relaxed it for up to 12 steps, towards 0.12 eV/Å. Atoms tagged 0 stayed where the potentials put them, and those tagged 2 moved as one body. The undoped stacks' and crystalline oxides' values were calculated beforehand in the DFT code, with the same PAW files. A threshold shift is the vacuum step of a blank, which is the same stack with a layer of HfO₂, less this stack's.", "check_against_measurements": "This method missed its check: for six elements, differences between mean shifts were 0.32 V off, where 0.25 was allowed and predicting no change gives 0.44. That supports a large change's direction, and not its size. The other quantities are unchecked. No measured shift was compared for Lu.", "limits": "There is no silicon channel, gate metal or fixed charge, and the layer was put at the interface by hand. The potentials have no explicit long-range electrostatics. PET-MAD's energies favour large dipoles more than r²SCAN's do, so it probably exaggerates differences between layers. The slab's free faces can set its gap. The melt's height is fixed by an assumed volume for each oxide, which the added thickness mostly repeats.", "note": "This is one small glass. Its step scatters from glass to glass by 0.6 to 1.2 V, depending on the layer, so only the mean of many is a prediction. A state's shares are as the DFT code divides it among the atoms, and another division would give other shares.", "zero_of_the_shifts": "The blank only adds HfO₂ to HfO₂, which should shift nothing, yet its vacuum step lies 0.26 ± 0.05 V from that of the stack with no layer, for an unknown cause. So the zero of these shifts is unsure by about that much, and those from the blank were mostly more negative than the measured ones.", "threshold_shift_of_all_cells_V": {"mean": -0.289, "standard_error": 0.077, "cells": 128, "mean_from_the_stack_with_no_layer": -0.025}, "r2SCAN": {"vacuum_step_hafnia_less_silica_eV": -1.693, "slab_gap_eV": 3.678, "highest_filled_state_shares": {"O": 0.92, "Si": 0.01, "Hf": 0.03, "Lu": 0.03, "Mg": 0.01}, "lowest_empty_state_shares": {"O": 0.45, "Si": 0.0, "Hf": 0.5, "Lu": 0.04, "Mg": 0.01}, "threshold_shift_V": 0.016, "largest_force_left_eV_per_angstrom": 0.047, "dopants": {"Lu": {"effective_coordination_number": 5.21, "oxygen_bond_angstrom": 2.204, "share_of_its_oxygens_on_Si": 0.48, "share_of_its_oxygens_on_Hf": 0.67}, "Mg": {"effective_coordination_number": 4.15, "oxygen_bond_angstrom": 2.038, "share_of_its_oxygens_on_Si": 0.47, "share_of_its_oxygens_on_Hf": 0.71}}, "Si_O_Si_bridges": 41, "oxygens_on_one_Si": 14, "O_O_bonds": 0}, "structure_from_the_learned_potentials": {"cell_angstrom": [10.5, 10.5, 29.0], "elements": "O O O O Si O O Si Si Si O O Si O O O O Si Si O O O O O Si Si O Si O O O O O Si Si Si O Si Si Si Si O O O O O O Si O O O O O O O O O O Si Si Si O O Si O O Si O O O Si O O O Hf O O Hf O O O Hf O O Hf O Hf Hf O O O O Hf Hf Hf O O O Hf Hf O O O O O O O Hf Hf Hf Hf O O Hf Hf O O O O Hf O O Hf Hf O Hf O Hf O O O Hf O O O O O O Hf O O O O O O Lu O O Lu Lu Mg O O O O Lu O O Mg Mg O Mg", "tags": "010010111110011101101110100110101000000001110010011010100001000001101110212112121222212221121112211222222211111112221111121121121212121222221211111111111111111111", "positions_angstrom": [[6.782, 2.084, 7.679], [9.03, 8.578, 11.065], [2.41, 1.189, 8.476], [6.141, 0.869, 5.439], [0.569, 3.892, 12.232], [6.708, 7.78, 6.707], [4.72, 8.146, 11.568], [8.824, 2.324, 11.234], [9.831, 4.782, 9.835], [3.548, 8.051, 12.665], [2.02, 3.728, 12.845], [4.824, 8.987, 5.56], [7.979, 6.825, 7.125], [4.869, 2.174, 12.343], [4.749, 6.001, 10.148], [0.65, 4.402, 10.679], [10.348, 5.186, 8.361], [2.504, 0.352, 9.871], [8.379, 7.503, 10.046], [9.706, 1.882, 8.081], [1.471, 0.629, 11.09], [2.538, 6.829, 12.4], [9.026, 6.06, 10.57], [5.014, 4.557, 7.876], [4.813, 2.061, 10.721], [10.426, 5.354, 6.745], [1.465, 5.712, 6.294], [1.572, 10.478, 12.59], [2.242, 9.308, 9.437], [2.702, 5.34, 8.571], [8.791, 3.567, 10.142], [10.083, 3.88, 6.189], [7.571, 2.24, 12.164], [9.359, 0.531, 8.916], [7.016, 2.098, 6.066], [4.957, 0.007, 6.167], [5.346, 5.989, 5.617], [6.513, 0.741, 8.536], [1.21, 9.049, 8.199], [5.143, 7.518, 6.227], [9.977, 2.309, 6.535], [6.791, 7.581, 10.185], [8.246, 10.233, 13.187], [10.241, 9.807, 15.682], [9.336, 6.486, 6.25], [7.905, 10.429, 8.554], [3.912, 0.73, 10.468], [2.366, 6.455, 7.444], [0.948, 1.643, 6.2], [10.096, 2.588, 12.278], [6.153, 1.428, 9.973], [7.331, 5.355, 7.315], [8.839, 7.655, 13.573], [8.602, 1.874, 5.726], [4.211, 3.445, 10.032], [1.222, 7.476, 7.989], [6.362, 3.542, 5.666], [3.753, 7.246, 7.09], [2.174, 0.802, 6.88], [5.663, 6.917, 11.108], [5.979, 4.816, 6.596], [10.334, 9.829, 8.475], [5.356, 10.391, 7.765], [4.13, 4.898, 9.192], [1.809, 9.721, 6.852], [6.38, 6.143, 12.323], [5.442, 2.961, 16.558], [3.577, 0.885, 6.06], [9.283, 0.974, 10.451], [7.656, 4.562, 14.044], [9.142, 8.997, 12.677], [8.545, 7.534, 8.445], [7.63, 5.811, 21.734], [5.837, 4.548, 16.375], [2.378, 6.93, 22.031], [6.013, 7.341, 19.8], [5.148, 2.336, 15.094], [9.38, 1.678, 22.032], [4.598, 7.449, 17.502], [7.628, 8.337, 21.542], [6.052, 10.076, 15.361], [4.128, 4.346, 23.131], [4.12, 3.09, 21.548], [5.878, 8.303, 23.494], [2.378, 1.681, 22.032], [6.867, 2.452, 17.34], [5.88, 6.929, 22.026], [4.127, 9.596, 23.129], [2.381, 5.496, 23.561], [1.503, 7.098, 15.162], [8.943, 5.61, 16.183], [0.625, 8.336, 21.545], [6.182, 6.106, 17.756], [1.957, 5.688, 13.873], [0.531, 8.427, 19.444], [5.881, 5.495, 23.555], [0.626, 3.087, 21.55], [6.352, 7.03, 15.682], [4.878, 8.589, 15.757], [5.879, 1.679, 22.031], [9.379, 3.051, 23.503], [2.376, 8.303, 23.5], [5.878, 0.243, 23.558], [2.379, 0.245, 23.559], [4.128, 0.564, 21.739], [7.628, 3.087, 21.547], [7.886, 7.371, 17.779], [8.55, 3.672, 15.532], [7.552, 2.928, 19.333], [1.2, 8.706, 16.297], [4.144, 8.06, 19.4], [10.253, 3.001, 15.119], [0.287, 7.41, 17.656], [0.628, 9.592, 23.13], [7.629, 9.591, 23.128], [9.379, 0.242, 23.559], [7.105, 10.082, 18.274], [2.337, 7.377, 19.915], [9.486, 6.959, 19.9], [7.789, 8.698, 19.358], [4.994, 4.99, 18.934], [7.629, 0.562, 21.741], [0.766, 3.084, 19.501], [3.997, 3.454, 19.468], [9.378, 8.3, 23.497], [9.468, 5.878, 18.096], [9.5, 9.614, 19.65], [7.63, 4.345, 23.127], [2.325, 1.764, 19.586], [9.378, 5.494, 23.557], [2.242, 4.363, 19.62], [0.629, 4.344, 23.134], [7.697, 4.821, 18.709], [5.878, 3.054, 23.499], [1.487, 9.665, 18.181], [0.629, 0.56, 21.74], [0.631, 5.809, 21.741], [2.377, 3.054, 23.504], [9.381, 6.928, 22.028], [4.12, 8.339, 21.545], [9.343, 2.154, 19.859], [4.128, 5.813, 21.74], [4.301, 9.902, 19.014], [10.32, 4.089, 18.116], [0.174, 9.633, 12.84], [5.663, 5.524, 14.286], [4.186, 2.556, 17.557], [1.664, 1.066, 13.756], [6.546, 1.143, 13.619], [3.103, 0.503, 17.889], [3.521, 2.798, 13.712], [5.799, 2.231, 19.935], [3.672, 4.789, 14.396], [7.994, 1.657, 15.153], [10.495, 5.179, 13.076], [9.984, 1.0, 14.359], [2.834, 9.477, 12.719], [3.115, 9.566, 16.142], [7.22, 0.535, 16.638], [8.541, 5.815, 12.768], [4.321, 7.683, 14.071], [8.31, 7.374, 15.525]]}, "structure_after_r2SCAN": {"cell_angstrom": [10.5, 10.5, 29.0], "elements": "O O O O Si O O Si Si Si O O Si O O O O Si Si O O O O O Si Si O Si O O O O O Si Si Si O Si Si Si Si O O O O O O Si O O O O O O O O O O Si Si Si O O Si O O Si O O O Si O O O Hf O O Hf O O O Hf O O Hf O Hf Hf O O O O Hf Hf Hf O O O Hf Hf O O O O O O O Hf Hf Hf Hf O O Hf Hf O O O O Hf O O Hf Hf O Hf O Hf O O O Hf O O O O O O Hf O O O O O O Lu O O Lu Lu Mg O O O O Lu O O Mg Mg O Mg", "tags": "010010111110011101101110100110101000000001110010011010100001000001101110212112121222212221121112211222222211111112221111121121121212121222221211111111111111111111", "positions_angstrom": [[6.782, 2.084, 7.679], [8.817, 8.745, 10.978], [2.41, 1.189, 8.476], [6.141, 0.869, 5.439], [0.57, 4.022, 12.294], [6.708, 7.78, 6.707], [4.658, 8.233, 11.42], [8.858, 2.442, 11.178], [9.863, 4.897, 9.86], [3.506, 8.23, 12.54], [2.01, 3.86, 12.944], [4.824, 8.987, 5.56], [7.979, 6.825, 7.125], [4.879, 2.287, 12.293], [4.696, 5.961, 10.214], [0.665, 4.551, 10.748], [10.348, 5.186, 8.361], [2.48, 0.386, 9.882], [8.302, 7.556, 10.021], [9.706, 1.882, 8.081], [1.42, 0.771, 11.05], [2.456, 7.027, 12.337], [9.036, 6.171, 10.591], [5.014, 4.557, 7.876], [4.795, 2.075, 10.68], [10.426, 5.354, 6.745], [1.465, 5.712, 6.294], [1.445, 10.556, 12.526], [2.206, 9.336, 9.468], [2.702, 5.34, 8.571], [8.853, 3.655, 10.079], [10.083, 3.88, 6.189], [7.582, 2.475, 12.079], [9.359, 0.531, 8.916], [7.016, 2.098, 6.066], [4.957, 0.007, 6.167], [5.346, 5.989, 5.617], [6.513, 0.741, 8.536], [1.21, 9.049, 8.199], [5.143, 7.518, 6.227], [9.977, 2.309, 6.535], [6.704, 7.558, 10.024], [8.226, 10.478, 13.12], [9.909, 9.756, 15.508], [9.336, 6.486, 6.25], [7.905, 10.429, 8.554], [3.889, 0.744, 10.496], [2.366, 6.455, 7.444], [0.948, 1.643, 6.2], [10.099, 2.706, 12.28], [6.136, 1.426, 9.967], [7.331, 5.355, 7.315], [8.694, 7.866, 13.466], [8.602, 1.874, 5.726], [4.167, 3.431, 9.99], [1.222, 7.476, 7.989], [6.362, 3.542, 5.666], [3.753, 7.246, 7.09], [2.174, 0.802, 6.88], [5.616, 6.985, 11.042], [5.979, 4.816, 6.596], [10.334, 9.829, 8.475], [5.356, 10.391, 7.765], [4.13, 4.898, 9.192], [1.809, 9.721, 6.852], [6.396, 6.322, 12.28], [5.397, 3.508, 16.47], [3.577, 0.885, 6.06], [9.263, 1.05, 10.44], [7.654, 4.798, 14.16], [9.028, 9.178, 12.566], [8.545, 7.534, 8.445], [7.512, 6.484, 21.585], [5.67, 5.107, 16.367], [2.26, 7.603, 21.882], [5.9, 7.951, 19.669], [5.197, 2.828, 15.02], [9.262, 2.351, 21.883], [4.485, 8.021, 17.39], [7.51, 9.01, 21.393], [5.931, 10.521, 15.256], [4.01, 5.019, 22.982], [4.002, 3.763, 21.399], [5.761, 8.976, 23.345], [2.26, 2.354, 21.883], [6.851, 3.04, 17.219], [5.762, 7.602, 21.877], [4.01, 10.268, 22.98], [2.263, 6.169, 23.412], [1.574, 7.354, 15.136], [8.922, 6.128, 16.062], [0.507, 9.009, 21.396], [6.075, 6.693, 17.674], [1.943, 5.924, 13.845], [0.421, 9.006, 19.272], [5.764, 6.168, 23.406], [0.509, 3.76, 21.401], [6.324, 7.552, 15.639], [4.767, 9.018, 15.594], [5.762, 2.352, 21.882], [9.261, 3.724, 23.354], [2.258, 8.976, 23.351], [5.761, 0.916, 23.408], [2.262, 0.918, 23.41], [4.01, 1.237, 21.59], [7.51, 3.76, 21.398], [7.844, 7.922, 17.664], [8.669, 4.009, 15.655], [7.462, 3.558, 19.224], [1.113, 9.017, 16.12], [4.036, 8.703, 19.255], [10.292, 3.17, 15.185], [0.307, 7.811, 17.577], [0.51, 10.265, 22.98], [7.511, 10.264, 22.979], [9.262, 0.914, 23.41], [6.854, 10.605, 18.213], [2.239, 8.024, 19.774], [9.387, 7.574, 19.764], [7.692, 9.263, 19.23], [4.817, 5.595, 18.835], [7.512, 1.235, 21.592], [0.602, 3.62, 19.315], [3.848, 4.043, 19.291], [9.26, 8.973, 23.348], [9.348, 6.412, 17.958], [9.393, 10.208, 19.414], [7.512, 5.018, 22.978], [2.157, 2.334, 19.39], [9.26, 6.167, 23.408], [2.035, 4.928, 19.321], [0.511, 5.016, 22.985], [7.544, 5.454, 18.653], [5.76, 3.727, 23.35], [1.272, 10.216, 17.89], [0.511, 1.233, 21.59], [0.513, 6.482, 21.592], [2.26, 3.727, 23.355], [9.263, 7.601, 21.878], [4.002, 9.012, 21.396], [9.21, 2.71, 19.777], [4.01, 6.486, 21.591], [4.056, 10.542, 18.85], [9.921, 4.444, 17.902], [0.106, 9.624, 12.656], [5.732, 5.959, 14.29], [4.121, 3.082, 17.424], [1.425, 1.034, 13.781], [6.555, 1.484, 13.58], [2.892, 1.044, 17.613], [3.752, 3.274, 13.581], [5.696, 2.885, 19.786], [3.752, 5.173, 14.237], [7.977, 2.006, 15.155], [10.485, 5.314, 13.132], [9.85, 1.189, 14.323], [2.781, 9.648, 12.595], [3.0, 9.983, 15.966], [7.018, 1.025, 16.586], [8.546, 5.98, 12.822], [4.315, 7.987, 13.948], [8.356, 8.022, 15.452]]}, "run_times": ["melt and quench of 2 cells with the learned potential PET-MAD, 64 runs (162 atoms): 2,270 to 4,951 s each on 4 vCPUs (AMD EPYC, Intel Xeon).", "r²SCAN relaxation, 128 runs (162 atoms): 87 to 965 s each on 16 vCPUs (AMD EPYC, Intel Xeon).", "HSE06 single point, 4 runs (162 atoms): 624 to 1,263 s each on 16 vCPUs (AMD EPYC, Intel Xeon)."]}